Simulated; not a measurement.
{"formula": "InU3O10", "space_group": "P-1", "property": "orbital make-up of the electronic states", "method": {"name": "r²SCAN+U (U = 1 eV on uranium), with Löwdin's projections of the states", "program": "dft", "known_error": "We haven't tested it with a U on an f shell, and without a U another choice of orbitals often changes a share by 10 to 60% of itself, and typically moves a centre by 0.1 eV, or by 0.3 for an early metal's d and 0.7 for a metal's p."}, "notes": ["The DFT code projects the states on free atoms' orbitals, made orthogonal by Löwdin's method, and our own script averages over energy, so counts and shares are approximate.", "A shell's centre is the mean energy of the middle 80% of its filled states, over all its element's atoms, and its marks are the means around their 10% and 90% points. Its count includes its share of the bonds, so a formally empty shell has one too.", "What a shell has below the lowest energy that is counted, as in the 2s bands of N, O and F, is left out, so its count can be short.", "Energies are from the valence-band top, and states are counted down to −12 eV, or −17 for In 5s. A shell may have gaps between its marks, so its centre is a mean and needn't be a level. Weight in a distant band can pull a mark far out, and the centre too.", "The U lowers the filled states of the shell that it acts on and raises the empty ones, so these figures depend on its size.", "In reality the 5f states of U are much changed by spin–orbit coupling and by correlation, which are left out, so their figures are only a rough guide.", "The shares of the highest filled and the lowest empty state are means over any states that are degenerate with them. Those within 0.3 eV can differ, since a flatter band nearby can outweigh that state.", "The rest of the states lies in shells that aren't named, such as most elements' outer s, or in no orbital, as between the atoms. Most metals' empty p shells aren't projected on, so their neighbours' counts and shares take in part of that weight.", "The d shell of U is wide enough to take in part of the neighbours' states, so its weight in the filled states can be too high.", "These states are calculated without spin–orbit coupling, which would split In 5p.", "The remaining notes are on the crystal's structure and ground state.", "The ground state's moments on uranium are the spins alone, without the orbital moments that spin–orbit coupling brings. The real moments on uranium, and their order, may be quite different, or they may vanish.", "In our tests on UO₂, CeO₂ and CeF₃, the gap in r²SCAN+U was about 1 to 3 eV too narrow (against the measured gaps in Chen and Kaltsoyannis, J. Phys. Chem. C 126, 11426, 2022; Lukens et al., Chemical Science, 2023; and Itoh et al., Journal of Luminescence, 2009).", "With spin–orbit coupling a gap in r²SCAN+U is usually too narrow, so it needn't be nearer the real one than the gap without.", "r²SCAN+U can choose the wrong magnetic order, or give one to a crystal that really has none."], "caution": "The crystal's structure or ground state is in some doubt; see the notes after the results.", "values": {"filled_shells": {"In 5s": {"electrons_per_atom": 0.6, "centre_eV": -6.48, "lower_mark_eV": -13.4, "upper_mark_eV": -3.6}, "In 5p": {"electrons_per_atom": 0.6, "centre_eV": -4.41, "lower_mark_eV": -5.5, "upper_mark_eV": -2.7}, "U 6d": {"electrons_per_atom": 1.6, "centre_eV": -4.23, "lower_mark_eV": -5.4, "upper_mark_eV": -2.7}, "U 5f": {"electrons_per_atom": 2.5, "centre_eV": -2.69, "lower_mark_eV": -4.1, "upper_mark_eV": -0.4}, "O 2p": {"electrons_per_atom": 4.5, "centre_eV": -3.28, "lower_mark_eV": -5.1, "upper_mark_eV": -1.7}}, "shares_within_0.3_eV_of_the_valence_band_top_percent": {"U 5f": 99, "O 2p": 1}, "shares_within_0.3_eV_of_the_conduction_band_bottom_percent": {"U 5f": 95, "O 2p": 3, "U 6d": 1, "In 5s": 1, "the rest": 1}, "shares_of_the_highest_filled_state_percent": {"U 5f": 98, "O 2p": 1}, "shares_of_the_lowest_empty_state_percent": {"U 5f": 99, "O 2p": 1}}, "structure": {"cell": {"a": 5.646, "b": 5.654, "c": 7.712, "alpha": 70.74, "beta": 70.46, "gamma": 72.93}, "sites": [["In", "1a", 0, 0, 0], ["U", "1b", 0, 0, 0.5], ["U", "2i", 0.4693, 0.5419, 0.2381], ["O", "2i", 0.1085, 0.8962, 0.2509], ["O", "2i", 0.2378, 0.3208, 0.3537], ["O", "2i", 0.3024, 0.2393, 0.8621], ["O", "2i", 0.3089, 0.6813, 0.9599], ["O", "2i", 0.3171, 0.7041, 0.5399]], "relaxed_in": "r²SCAN+U (U = 1 eV on uranium)", "starting_structure": "a guess, made by putting other elements into another crystal's structure, and relaxing or resizing it with learned potentials"}, "ground_state": {"method": "r²SCAN+U", "program": "dft", "energy_above_hull_meV_per_atom": 0, "magnetic_order": "antiferromagnetic", "kind_of_order_is_decided_in_this_method": false}, "notes_on_the_results": {"notes": ["The remaining notes are on the crystal's structure and ground state.", "The magnetic order is undecided, since the lowest states are too close to rank with confidence.", "The electrons with a U may settle in several states, and this is the lowest that a search found in this cell."]}, "run_times": {"this_property": ["r²SCAN+U single point with density of states (28 atoms, 60 k-points, 480-point k-mesh for the density of states, spin-polarised): 6.7 min on 16 vCPUs (Intel Xeon)."]}}